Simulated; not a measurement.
{"formula": "RbCaF3", "space_group": "Pm-3m", "property": "relaxed structure and ground state", "method": {"name": "PBE+D3", "program": "dft", "in_general": "The crystal is relaxed with density functional theory in a plane-wave PAW code, using PBE+D3, with spin. That is PBE, a GGA functional, with the D3(BJ) correction for dispersion forces. DFT starts from a learned potential's guess (PET-MAD or PET-OMat) where that lies near the starting structure, and from the starting structure too where the guess goes far. A few collinear magnetic orders are tried wherever a moment survives, and the relaxation keeps the starting symmetry unless such an order lowers it. All this is at 0 K, for perfectly ordered crystals, without zero-point energy, spin–orbit coupling or a Hubbard U."}, "values": {"volume_Å3_per_atom": 17.95, "density_g_per_cm3": 3.38, "formation_energy_eV_per_atom": -3.52, "band_gap_eV": 6.54, "least_direct_gap_eV": 6.68, "magnetic_order": "none"}, "structure": {"cell": {"a": 4.477}, "sites": [["Rb", "1a", 0, 0, 0], ["Ca", "1b", 0.5, 0.5, 0.5], ["F", "3c", 0, 0.5, 0.5]], "relaxed_in": "PBE+D3", "starting_structure": "a measured one from the Crystallography Open Database", "before_relaxation": {"space_group": "Pm-3m", "cell": {"a": 4.445}, "sites": [["Rb", "1a", 0, 0, 0], ["Ca", "1b", 0.5, 0.5, 0.5], ["F", "3c", 0, 0.5, 0.5]]}}, "measured": ["Measured at an unlisted temperature: a = 4.445 Å (Journal of Physics C 14, 1713, 1981; COD 1530112). The relaxed volume is 2.2% larger."], "notes_on_the_results": {"notes": ["Relaxed RbCaF₃: space group Pm-3m, 5 atoms in the primitive cell, 17.95 Å³ per atom, 3.38 g/cm³", "Neighbours: Rb has 12 F at 3.17 Å [RbF₁₂ cuboctahedron]. Ca has 6 F at 2.24 Å [CaF₆ octahedron]. F has 2 Ca at 2.24 Å (180° apart) and 4 Rb at 3.17 Å. The shortest Rb–Ca distance is 3.88 Å.", "Formation energy: −3.520 eV per atom, from bcc Rb (space group Im-3m), fcc Ca (space group Fm-3m) and F₂ molecules.", "Magnetism: no moments survive from a start with parallel spins.", "Band gap (PBE+D3): 6.54 eV, indirect, from R to Γ. The least direct gap is 6.68 eV, at Γ."]}, "run_times": {"this_calculation": ["PBE+D3 single point, 2 runs (5 atoms): 3 s (5×5×5 k-mesh, spin-polarised) and 3 s (500 k-points) on 4 vCPUs (Intel Xeon).", "PBE+D3 relaxation (5 atoms, 5×5×5 k-mesh, 4 steps): 4 s on 4 vCPUs (Intel Xeon).", "PBE+D3 single point with band energies, 2 runs (5 atoms, 5×5×5 k-mesh): 3 s (bands at 52 k-points) and 3 s (bands at 16 k-points) on 4 vCPUs (Intel Xeon).", "s-dftd3, D3 dispersion energies at several volumes (5 atoms): 1 s on 4 vCPUs (AMD EPYC).", "Together these used 68 vCPU-seconds."]}}